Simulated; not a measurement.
{"formula": "Fe2In2O7", "space_group": "Fd-3m", "property": "orbital make-up of the electronic states", "method": {"name": "r²SCAN+U (U = 2.5 eV on Fe), with Löwdin's projections of the states", "program": "our DFT code", "known_error": "In our tests on eleven compounds of Cr to Ni, VASP's U, which acts on other orbitals than our DFT code's, gave the d states 1 to 9 points more of the valence edge, in one made the lowest empty state another band's, and moved the d states' centre up by up to 0.4 eV and the anion's p down by up to 0.6 in the five where those were compared, while another choice of orbitals often changes a share by 10 to 60% of itself."}, "notes": ["Our DFT code projects the states on free atoms' orbitals, made orthogonal by Löwdin's method, and our own script averages over energy, so counts and shares are approximate.", "A shell's centre is the mean energy of the middle 80% of its filled states, over all its element's atoms, and its marks are the means around their 10% and 90% points. Its count includes its share of the bonds, so a formally empty shell has one too.", "What a shell has below the lowest energy that is counted, as in the 2s bands of N, O and F, is left out, so its count can be short.", "Energies are from the Fermi level, and states are counted down to −12 eV, or −17 for In 5s. A shell may have gaps between its marks, so its centre is a mean and needn't be a level. Weight in a distant band can pull a mark far out, and the centre too.", "The U lowers the filled states of the shell that it acts on and raises the empty ones, so these figures depend on its size.", "Densities of states are of both spins, and are converged to about 5%, except beside narrow peaks and in dips. Those at the Fermi level are averaged over about 0.1 eV, so beside a steep edge they take in its tail.", "The rest of the states lies in shells that aren't named, such as most elements' outer s, or in no orbital, as between the atoms. Most metals' empty p shells aren't projected on, so their neighbours' counts and shares take in part of that weight.", "These states are calculated without spin–orbit coupling, which would split In 5p.", "The remaining notes are on the crystal's structure and ground state.", "r²SCAN+U can choose the wrong magnetic order, or give one to a crystal that really has none."], "caution": "The crystal's structure or ground state is in some doubt; see the notes after the results.", "values": {"filled_shells": {"Fe 3d": {"electrons_per_atom": 5.5, "centre_eV": -6.31, "lower_mark_eV": -7.9, "upper_mark_eV": -2.7}, "In 5s": {"electrons_per_atom": 0.5, "centre_eV": -5.91, "lower_mark_eV": -7.1, "upper_mark_eV": -4.3}, "In 5p": {"electrons_per_atom": 0.7, "centre_eV": -4.26, "lower_mark_eV": -6.1, "upper_mark_eV": -2.3}, "O 2p": {"electrons_per_atom": 4.9, "centre_eV": -3.41, "lower_mark_eV": -6.3, "upper_mark_eV": -1.2}}, "states_at_the_fermi_level_per_eV_per_atom": 0.15, "mean_states_per_eV_per_atom_in_ranges_from_the_fermi_level": {"−1.5 to 0 eV": 0.31, "−0.3 to 0 eV": 0.19, "0 to 0.3 eV": 0.11, "0 to 1.5 eV": 0.14}, "shares_at_the_fermi_level_percent": {"O 2p": 74, "Fe 3d": 21, "In 5p": 1, "the rest": 4}, "states_at_the_fermi_level_per_eV_per_atom_of_its_element": {"Fe 3d": 0.18, "In 5s": 0.0, "In 5p": 0.007, "O 2p": 0.18}}, "structure": {"origin_choice": 2, "cell": {"a": 9.836}, "sites": [["Fe", "16c", 0, 0, 0], ["In", "16d", 0.5, 0.5, 0.5], ["O", "8b", 0.375, 0.375, 0.375], ["O", "48f", 0.3338, 0.125, 0.125]], "relaxed_in": "r²SCAN+U (U = 2.5 eV on Fe)", "starting_structure": "a guess, made by putting other elements into another crystal's structure, and relaxing or resizing it with learned potentials"}, "ground_state": {"method": "r²SCAN+U", "program": "our DFT code", "energy_above_hull_meV_per_atom": 113, "magnetic_order": "ferromagnetic", "kind_of_order_is_decided_in_this_method": false}, "notes_on_the_results": {"notes": ["Within 1.5 eV of the Fermi level the density of states, per eV and atom and averaged over about 0.1 eV, is highest (0.63) at the lower end of that range. Within 1.5 eV of the Fermi level it is lowest (0.082) at +0.25 eV.", "The remaining notes are on the crystal's structure and ground state.", "The magnetic order is undecided, since the lowest states are too close to rank with confidence.", "The Fe ions lie on a symmetry axis and, by a rough count from the net moment, may have their d level partly filled, and no run started from a Jahn–Teller distortion that alternates from ion to ion. So r²SCAN+U could have missed a gap that needs such a distortion, or an order of the orbitals or charges.", "The electrons with a U may settle in several states, and this is the lowest that a search found in this cell.", "The crystal comes out as a metal with its U, which suits insulators: a U favours moments, and an order of charges or orbitals that would open a gap can be missed."]}, "run_times": {"this_property": ["Our DFT code, r²SCAN+U single point with density of states (22 atoms, 6×6×6 k-mesh, 12×12×12 k-mesh for the density of states, spin-polarised): 35 s on 16 vCPUs (AMD EPYC)."]}}